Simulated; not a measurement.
{"material": "IrSi on CdTe(001)", "family": "semiconductors under one contact", "design": {"semiconductor": "CdTe", "face": "(001)", "contact": "IrSi"}, "name": "IrSi on CdTe(001)", "semiconductor": "CdTe", "semiconductor_face": "(001)", "contact": "IrSi", "contact_structure": "MnP type", "contact_space_group": "Pnma", "spin": "none, so any magnetic order is left out", "terminating_element": null, "segregated_element": null, "method": "Periodic cells of alternating semiconductor and contact, each with two interfaces and its own orientation of the contact, which takes the strain. The learned potential PET-MAD chose each cell's endings and arrangement. Our DFT code then relaxed all but the semiconductor's middle in r²SCAN (PAW, 480 eV). A barrier joins r²SCAN's Fermi level to the bulk's HSE06 band edges through the electrostatic potential in that middle, with spin–orbit coupling in the valence edge. It and the interface energy are means of the cell's two interfaces. The interface energy is against the bulk semiconductor and the strained contact, whose strain energy is the learned potential's, at the chemical potentials given, which are in the middle of any range that is left free, and against the pure element for any added atoms. That with no reservoir has each cell at the potentials that favour it least, of those that the two crystals allow. A relaxation has settled once its forces are under 0.12 eV/Å and the next step promises under 0.03 eV, or once they are under 0.35 eV/Å and two steps have gained under 0.03 eV.", "check_against_measurements": {"summary": "The calculated electron barriers were compared with 84 published values, for cleanly laid metals and a few silicides on 16 semiconductors, and their difference between two semiconductors under one contact was 0.42 eV off (root mean square), or 0.38 eV without two partly finished cases. Diamond, SiC, GaN and ZnO were then set aside, as their barriers had been 0.6 to 1.2 eV off in separate checks of changing the contact, and on the other eleven it was 0.30 eV off, against 0.58 eV for predicting none, with barriers that were 0.16 eV too low on average, and nearly 0.4 eV on ZnS, ZnTe and CdTe. The difference between two contacts on one III–V crystal was worse than predicting none, and so was that between two nitrides or other such compounds on Si or Ge. On Ge, counting a later comparison, six of the seven contacts that were calculated under 0.35 eV measure 0.49 to 0.60. The ordered alloys, InAs, GaSb, AlSb, AlP, BP, BAs, BeTe, CdSe, the polar faces of CdS, compound contacts on any of these but Si and Ge, hole barriers, interface energies and the effect of changing the face are unchecked.", "properties": {"electron barrier": {"bar": "missed, with an error in a change of 0.42 eV, against a bar of 0.40 and 1.50 for predicting no change, once two partly finished cases are counted", "least_change_taken_as_resolved": "0.45 eV"}}, "failed": {"a barrier's change between two contacts on one III–V crystal": "an error in a change of 0.22 eV, against a bar of 0.40 and 0.17 for predicting no change", "a barrier's change between two nitrides or other such compounds on Si or Ge": "an error in a change of 0.36 eV, against a bar of 0.40 and 0.26 for predicting no change"}}, "notes": ["every interface is clean and at 0 K; the search lets the outer 3 to 4 Å of each crystal mix, which for a reactive metal can take up most or all of the contact, as that may be only 11 Å thick", "the search is short and can miss the lowest arrangement, and the barriers have no image lowering or band bending", "the k-mesh is shifted to leave out the zone's centre, so states at a band's very edge aren't sampled; a negative barrier means that the Fermi level lies in the band, and its size is rough", "VASP supplied the band edges' small steps from the k-mesh to the true extrema, and the spin–orbit shift"], "caution": "Some of these results are doubtful; see the notes after them.", "electron_barrier_eV": 0.21, "hole_barrier_eV": 1.03, "hse06_band_gap_eV": 1.24, "interface_energy_J_per_m2": 1.3, "interface_energy_with_no_reservoir_J_per_m2": 1.65, "values_are": "means over the cells", "cells_without_a_result": 0, "barrier_standard_error_eV": 0.2, "barrier_standard_error_is": "from these cells' scatter", "chemical_potentials_against_the_elements_eV": {"Cd": -0.57, "Te": -0.57, "Ir": -0.73, "Si": -0.73}, "cells": [{"contact_face": "(110)", "contact_strains_percent": [4.7, 2.1], "area_angstrom2": 43.0, "formula": "Cd14Ir22Si20Te16", "electron_barrier_eV": 0.41, "hole_barrier_eV": 0.83, "interface_energy_J_per_m2": 1.09, "k_mesh": [4, 4, 1], "largest_force_eV_per_angstrom": 0.051, "relaxation_settled": true, "thickest_mixed_layer_angstrom": 0.0, "contact_atoms": 42, "contact_atoms_over_3.6_angstrom_from_the_semiconductors": 26, "structure_from_the_learned_potential": {"lattice_angstrom": [[4.639, 4.639, 0.0], [-4.639, 4.639, 0.0], [-4.766, 0.117, 38.203]], "species": ["Si", "Ir", "Ir", "Si", "Si", "Ir", "Ir", "Si", "Si", "Ir", "Ir", "Te", "Te", "Cd", "Cd", "Te", "Te", "Cd", "Cd", "Te", "Te", "Cd", "Cd", "Te", "Te", "Cd", "Cd", "Te", "Te", "Cd", "Cd", "Te", "Te", "Cd", "Cd", "Te", "Te", "Cd", "Cd", "Te", "Te", "Ir", "Ir", "Si", "Si", "Ir", "Ir", "Si", "Si", "Ir", "Ir", "Si", "Si", "Ir", "Ir", "Si", "Si", "Ir", "Ir", "Si", "Si", "Ir", "Ir", "Si", "Si", "Ir", "Ir", "Si", "Si", "Ir", "Ir", "Si"], "cartesian_positions_angstrom": [[-2.946, 6.325, -15.607], [-0.497, 5.441, -15.098], [-0.54, 0.755, -15.114], [0.395, 7.69, -14.586], [1.792, 5.315, -14.263], [2.648, 2.947, -13.891], [-1.899, 3.013, -13.881], [0.324, 2.019, -13.111], [-1.791, 5.274, -12.843], [0.472, 4.365, -12.539], [-4.043, 4.359, -12.546], [1.682, 6.738, -11.607], [2.769, 3.423, -11.338], [-0.249, 4.62, -9.944], [-4.279, 5.048, -9.959], [0.006, 7.031, -8.295], [-0.012, 2.436, -8.117], [-2.426, 2.293, -6.543], [2.412, 2.33, -6.554], [-2.32, 4.639, -4.92], [2.32, 4.639, -4.92], [4.639, 4.639, -3.28], [0.0, 4.639, -3.28], [0.0, 2.32, -1.64], [0.0, 6.959, -1.64], [2.32, 6.959, 0.0], [2.32, 2.32, 0.0], [-2.32, 4.639, 1.64], [2.32, 4.639, 1.64], [4.639, 4.639, 3.28], [0.0, 4.639, 3.28], [0.0, 2.32, 4.92], [0.0, 6.959, 4.92], [2.297, 6.845, 6.542], [2.332, 2.399, 6.554], [-2.204, 4.618, 8.118], [2.39, 4.636, 8.29], [0.412, 0.335, 9.963], [-0.009, 4.385, 9.945], [-1.228, 7.397, 11.332], [2.096, 6.321, 11.602], [-0.283, 0.601, 12.543], [-0.276, 5.107, 12.538], [0.631, 2.847, 12.844], [-2.628, 4.964, 13.116], [-1.639, 2.737, 13.881], [-1.701, 7.278, 13.89], [0.672, 6.428, 14.266], [3.047, 5.03, 14.586], [-3.899, 4.099, 15.111], [0.796, 4.14, 15.096], [1.676, 1.692, 15.61], [-1.57, 4.005, 15.93], [-0.618, 1.628, 16.48], [-0.664, 6.25, 16.469], [1.726, 5.335, 16.945], [-0.53, 8.596, 17.25], [-2.812, 3.016, 17.763], [1.827, 3.047, 17.774], [-1.883, 5.298, 18.293], [-0.505, 2.917, 18.592], [-4.2, 5.178, 19.105], [0.414, 5.197, 19.1], [2.797, 4.258, 19.616], [0.539, 7.517, 19.916], [-1.716, 1.947, 20.431], [-1.743, 6.593, 20.441], [-0.805, 4.23, 20.959], [0.574, 1.85, 21.261], [-3.148, 4.102, 21.732], [1.502, 4.145, 21.723], [-0.754, 7.836, 22.274]]}, "structure_relaxed_in_r2scan": {"lattice_angstrom": [[4.639, 4.639, 0.0], [-4.639, 4.639, 0.0], [-4.669, 0.018, 38.209]], "species": ["Si", "Ir", "Ir", "Si", "Si", "Ir", "Ir", "Si", "Si", "Ir", "Ir", "Te", "Te", "Cd", "Cd", "Te", "Te", "Cd", "Cd", "Te", "Te", "Cd", "Cd", "Te", "Te", "Cd", "Cd", "Te", "Te", "Cd", "Cd", "Te", "Te", "Cd", "Cd", "Te", "Te", "Cd", "Cd", "Te", "Te", "Ir", "Ir", "Si", "Si", "Ir", "Ir", "Si", "Si", "Ir", "Ir", "Si", "Si", "Ir", "Ir", "Si", "Si", "Ir", "Ir", "Si", "Si", "Ir", "Ir", "Si", "Si", "Ir", "Ir", "Si", "Si", "Ir", "Ir", "Si"], "cartesian_positions_angstrom": [[-2.944, 6.344, -15.604], [-0.494, 5.42, -15.112], [-0.534, 0.757, -15.101], [0.405, 7.668, -14.582], [1.8, 5.312, -14.263], [2.681, 2.928, -13.868], [-1.871, 2.974, -13.859], [0.375, 2.016, -13.136], [-1.785, 5.281, -12.848], [0.441, 4.342, -12.552], [-3.983, 4.372, -12.578], [1.676, 6.756, -11.597], [2.723, 3.483, -11.274], [-0.252, 4.657, -9.932], [-4.28, 5.19, -10.057], [0.001, 7.053, -8.292], [-0.021, 2.456, -8.104], [-2.437, 2.29, -6.552], [2.413, 2.325, -6.561], [-2.32, 4.639, -4.92], [2.32, 4.639, -4.92], [4.639, 4.639, -3.28], [0.0, 4.639, -3.28], [0.0, 2.32, -1.64], [0.0, 6.959, -1.64], [2.32, 6.959, 0.0], [2.32, 2.32, 0.0], [-2.32, 4.639, 1.64], [2.32, 4.639, 1.64], [4.639, 4.639, 3.28], [0.0, 4.639, 3.28], [0.0, 2.32, 4.92], [0.0, 6.959, 4.92], [2.291, 6.852, 6.55], [2.325, 2.412, 6.564], [-2.2, 4.622, 8.114], [2.399, 4.648, 8.288], [0.514, 0.361, 10.056], [0.006, 4.397, 9.938], [-1.202, 7.382, 11.269], [2.079, 6.346, 11.593], [-0.308, 0.688, 12.577], [-0.337, 5.11, 12.551], [0.6, 2.884, 12.847], [-2.664, 5.044, 13.133], [-1.709, 2.801, 13.857], [-1.752, 7.353, 13.866], [0.629, 6.472, 14.26], [2.984, 5.076, 14.579], [-3.926, 4.14, 15.098], [0.737, 4.178, 15.11], [1.661, 1.73, 15.602], [-1.621, 4.055, 15.927], [-0.637, 1.639, 16.444], [-0.685, 6.302, 16.455], [1.727, 5.333, 16.942], [-0.549, 8.629, 17.251], [-2.794, 3.002, 17.745], [1.797, 3.058, 17.763], [-1.846, 5.282, 18.287], [-0.517, 2.906, 18.594], [-4.145, 5.133, 19.104], [0.43, 5.197, 19.1], [2.843, 4.187, 19.613], [0.579, 7.497, 19.921], [-1.645, 1.86, 20.443], [-1.702, 6.548, 20.46], [-0.713, 4.154, 20.956], [0.63, 1.79, 21.266], [-3.039, 4.016, 21.752], [1.575, 4.065, 21.761], [-0.648, 7.719, 22.28]]}}, {"contact_face": "(100)", "contact_strains_percent": [4.7, 0.8], "area_angstrom2": 43.0, "formula": "Cd14Ir24Si24Te16", "electron_barrier_eV": 0.01, "hole_barrier_eV": 1.23, "interface_energy_J_per_m2": 1.51, "k_mesh": [4, 4, 1], "largest_force_eV_per_angstrom": 0.108, "relaxation_settled": true, "thickest_mixed_layer_angstrom": 0.0, "contact_atoms": 48, "contact_atoms_over_3.6_angstrom_from_the_semiconductors": 36, "structure_from_the_learned_potential": {"lattice_angstrom": [[4.639, 4.639, 0.0], [-4.639, 4.639, 0.0], [-1.464, -3.187, 40.338]], "species": ["Si", "Si", "Si", "Si", "Ir", "Ir", "Ir", "Ir", "Si", "Si", "Te", "Cd", "Te", "Cd", "Te", "Te", "Cd", "Cd", "Te", "Te", "Cd", "Cd", "Te", "Te", "Cd", "Cd", "Te", "Te", "Cd", "Cd", "Te", "Te", "Cd", "Cd", "Te", "Te", "Cd", "Te", "Cd", "Te", "Si", "Si", "Ir", "Ir", "Ir", "Ir", "Si", "Si", "Si", "Si", "Ir", "Ir", "Ir", "Ir", "Si", "Si", "Si", "Si", "Ir", "Ir", "Ir", "Ir", "Si", "Si", "Si", "Si", "Ir", "Ir", "Ir", "Ir", "Si", "Si", "Si", "Si", "Ir", "Ir", "Ir", "Ir"], "cartesian_positions_angstrom": [[-0.003, 4.297, -15.075], [-2.362, 6.658, -15.069], [1.153, 7.804, -14.509], [3.518, 5.548, -14.38], [-3.585, 5.232, -13.349], [-1.422, 3.088, -13.341], [1.802, 3.842, -13.331], [-0.508, 6.143, -13.285], [-0.585, 8.346, -12.609], [1.695, 6.09, -12.575], [-1.764, 4.883, -11.403], [0.267, 2.239, -11.266], [2.381, 4.441, -10.644], [-0.084, 4.712, -8.726], [-0.018, 2.045, -8.288], [0.01, 7.319, -8.187], [-2.371, 2.303, -6.537], [2.345, 2.319, -6.558], [-2.32, 4.639, -4.92], [2.32, 4.639, -4.92], [4.639, 4.639, -3.28], [0.0, 4.639, -3.28], [0.0, 2.32, -1.64], [0.0, 6.959, -1.64], [2.32, 6.959, 0.0], [2.32, 2.32, 0.0], [-2.32, 4.639, 1.64], [2.32, 4.639, 1.64], [4.639, 4.639, 3.28], [0.0, 4.639, 3.28], [0.0, 2.32, 4.92], [0.0, 6.959, 4.92], [2.305, 6.903, 6.535], [2.321, 2.339, 6.56], [2.674, 4.647, 8.19], [-2.6, 4.617, 8.29], [0.066, 4.54, 8.733], [-0.206, 7.013, 10.652], [-2.401, 4.904, 11.274], [0.236, 2.869, 11.425], [1.449, 6.333, 12.578], [3.704, 4.048, 12.623], [1.502, 4.138, 13.292], [-0.799, 6.436, 13.341], [-1.563, 3.22, 13.355], [0.594, 1.046, 13.364], [0.9, 8.145, 14.393], [3.158, 5.785, 14.513], [2.014, 2.267, 15.079], [-0.346, 4.626, 15.087], [-0.42, 6.837, 16.062], [1.87, 4.484, 16.046], [-1.983, 3.006, 16.124], [0.387, 0.636, 16.122], [-2.05, 5.209, 17.131], [0.239, 2.853, 17.115], [1.404, 6.347, 17.804], [3.732, 4.02, 17.804], [-0.79, 6.467, 18.791], [1.529, 4.148, 18.772], [-1.592, 3.349, 18.848], [0.729, 1.028, 18.842], [0.846, 8.099, 19.84], [3.162, 5.781, 19.834], [-0.314, 4.617, 20.516], [2.004, 2.301, 20.51], [-0.437, 6.821, 21.509], [1.884, 4.5, 21.503], [-1.955, 2.981, 21.579], [0.365, 0.663, 21.561], [-2.075, 5.188, 22.548], [0.252, 2.86, 22.548], [1.395, 6.331, 23.238], [3.752, 4.045, 23.221], [-0.821, 6.491, 24.231], [1.553, 4.114, 24.23], [-1.61, 3.332, 24.302], [0.745, 1.044, 24.287]]}, "structure_relaxed_in_r2scan": {"lattice_angstrom": [[4.639, 4.639, 0.0], [-4.639, 4.639, 0.0], [-1.462, -3.193, 40.355]], "species": ["Si", "Si", "Si", "Si", "Ir", "Ir", "Ir", "Ir", "Si", "Si", "Te", "Cd", "Te", "Cd", "Te", "Te", "Cd", "Cd", "Te", "Te", "Cd", "Cd", "Te", "Te", "Cd", "Cd", "Te", "Te", "Cd", "Cd", "Te", "Te", "Cd", "Cd", "Te", "Te", "Cd", "Te", "Cd", "Te", "Si", "Si", "Ir", "Ir", "Ir", "Ir", "Si", "Si", "Si", "Si", "Ir", "Ir", "Ir", "Ir", "Si", "Si", "Si", "Si", "Ir", "Ir", "Ir", "Ir", "Si", "Si", "Si", "Si", "Ir", "Ir", "Ir", "Ir", "Si", "Si", "Si", "Si", "Ir", "Ir", "Ir", "Ir"], "cartesian_positions_angstrom": [[-0.025, 4.296, -15.099], [-2.379, 6.647, -15.092], [1.172, 7.833, -14.496], [3.486, 5.532, -14.407], [-3.644, 5.282, -13.374], [-1.387, 3.051, -13.356], [1.791, 3.837, -13.324], [-0.484, 6.164, -13.245], [-0.601, 8.365, -12.628], [1.712, 6.08, -12.582], [-1.765, 4.881, -11.409], [0.252, 2.235, -11.265], [2.372, 4.435, -10.644], [-0.076, 4.7, -8.828], [-0.016, 2.038, -8.24], [0.022, 7.315, -8.196], [-2.378, 2.303, -6.553], [2.362, 2.32, -6.587], [-2.32, 4.639, -4.92], [2.32, 4.639, -4.92], [4.639, 4.639, -3.28], [0.0, 4.639, -3.28], [0.0, 2.32, -1.64], [0.0, 6.959, -1.64], [2.32, 6.959, 0.0], [2.32, 2.32, 0.0], [-2.32, 4.639, 1.64], [2.32, 4.639, 1.64], [4.639, 4.639, 3.28], [0.0, 4.639, 3.28], [0.0, 2.32, 4.92], [0.0, 6.959, 4.92], [2.302, 6.896, 6.553], [2.32, 2.358, 6.588], [2.67, 4.657, 8.199], [-2.605, 4.618, 8.242], [0.057, 4.559, 8.833], [-0.211, 7.006, 10.648], [-2.41, 4.886, 11.268], [0.234, 2.867, 11.417], [1.436, 6.348, 12.585], [3.718, 4.034, 12.631], [1.518, 4.153, 13.248], [-0.808, 6.427, 13.327], [-1.595, 3.249, 13.361], [0.634, 0.991, 13.378], [0.885, 8.12, 14.412], [3.187, 5.808, 14.501], [1.999, 2.254, 15.096], [-0.352, 4.608, 15.104], [-0.418, 6.832, 16.043], [1.875, 4.482, 16.012], [-1.982, 2.989, 16.137], [0.371, 0.635, 16.141], [-2.049, 5.21, 17.114], [0.251, 2.863, 17.099], [1.416, 6.361, 17.833], [3.745, 4.033, 17.832], [-0.797, 6.458, 18.774], [1.526, 4.141, 18.755], [-1.586, 3.356, 18.864], [0.74, 1.033, 18.859], [0.837, 8.092, 19.826], [3.157, 5.774, 19.819], [-0.321, 4.613, 20.54], [1.996, 2.293, 20.532], [-0.423, 6.836, 21.499], [1.9, 4.509, 21.494], [-1.954, 2.982, 21.603], [0.364, 0.659, 21.584], [-2.063, 5.2, 22.526], [0.266, 2.872, 22.525], [1.408, 6.346, 23.258], [3.753, 4.046, 23.244], [-0.821, 6.465, 24.218], [1.533, 4.115, 24.222], [-1.613, 3.33, 24.345], [0.737, 1.037, 24.315]]}}], "notes_on_the_results": {"notes": ["in cells 1 and 2 the two interfaces together are rich in the semiconductor's anions, as the search could choose among a face's endings and add atoms; a real contact with fewer to draw on could have another barrier", "at electron barriers under 0.12 eV the Fermi level is inside r²SCAN's own conduction band, whose electrons may hold the barrier up", "the search could add or remove atoms at the chemical potentials given, as if from a reservoir, and the interface energy includes what that gained; had the two crystals been their only source, with pure elements left over, the same cells would give 1.65 J/m², or less if those elements reacted in turn", "the learned potential has this contact's own cell up to 5% from r²SCAN's, so its choice of cells, and the strain energy that the interface energy rests on, are less sure", "the calculated gap is 0.2 to 0.4 eV narrower than the measured one"]}, "run_times": ["structure search with the learned potential PET-MAD, 2 runs (72 to 78 atoms): 302 to 552 s each on 16 vCPUs (AMD EPYC, Intel Xeon).", "r²SCAN relaxation in our DFT code, 2 runs (72 to 78 atoms): 83 to 137 s each on 16 vCPUs (AMD EPYC, Intel Xeon).", "r²SCAN single point in our DFT code (72 atoms): 303 s on 16 vCPUs (Intel Xeon).", "r²SCAN single point in our DFT code (78 atoms): 175 s on 16 vCPUs (Intel Xeon)."]}